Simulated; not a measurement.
{"formula": "Zr2N2Se", "space_group": "P6_3/mmc", "property": "surface energy and band edges", "of": {"face": "(1 0 -1 0)", "termination": "half a plane of Se, with ZrN at 1.05 Å beneath it as cut"}, "method": {"name": "r²SCAN on a slab, with HSE06 for the band edges that are marked so", "program": "dft", "known_error": "In our tests on ten faces, ionisation energies were on average 0.4 eV off in HSE06 and 0.8 in r²SCAN, and up to 1.1 and 1.7 too low (MgO), and seven faces' affinities 0.3 and 0.4 eV off on average, and up to 0.9 and 1.2; the surface energy is untested."}, "notes": ["The cut leaves half of one plane on each side, and a face that ends in a whole plane can have very different values.", "The cut breaks 8.3 Zr–N (2.15 Å) and 8.3 Zr–Se (2.92 Å) bonds per nm², for the two new faces together.", "The slab is bare and stoichiometric. A learned potential (PET-OMat) chose its cut and starting positions, from which r²SCAN relaxed it, with its middle held. A reconstruction may have been missed."], "caution": "The crystal's structure or ground state is in some doubt; see the notes after the results.", "values": {"surface_energy_J_per_m2": 1.11, "ionisation_energy_eV": 5.26, "electron_affinity_eV": 4.59, "ionisation_energy_hse06_eV": 5.58, "electron_affinity_hse06_eV": 4.43, "gap_at_face_eV": 0.67, "tensile_surface_stress_averaged_over_directions_N_per_m": 1.6, "outer_atoms_move_out_from_slab_middle_A": {"Se": 0.17}}, "structure": {"cell": {"a": 3.653, "c": 13.259}, "sites": [["Zr", "4f", "1/3", "2/3", 0.0982], ["N", "4f", "1/3", "2/3", 0.5658], ["Se", "2b", 0, 0, 0.25]], "relaxed_in": "r²SCAN", "starting_structure": "a calculated one from the Materials Project", "slab": {"atoms": 60, "thickness_A": 19.0, "surface_cell": {"a": 3.65, "b": 13.26, "gamma": 90.0}}}, "ground_state": {"method": "r²SCAN", "program": "dft", "energy_above_hull_meV_per_atom": 0, "magnetic_order": "none"}, "notes_on_the_results": {"notes": ["The remaining notes are on the crystal's structure and ground state.", "Learned potentials relaxed some other structures of this formula and put them higher, and DFT didn't calculate them, so one may still be lower.", "At its size, the gap in r²SCAN is typically 20 to 40% too narrow, by our tests, and can be under half the real one."]}, "run_times": {"this_property": ["The learned potential PET-OMat, first guess at the structure, which DFT may not use (10 atoms): 12 s on 4 vCPUs (Intel Xeon).", "The learned potential PET-OMat, screening and relaxations of candidate slabs, 3 runs (at most 128 atoms): from 74 s (1 face) to 5.3 min (14 faces) on 16 vCPUs (AMD EPYC), summing to 8.2 min.", "r²SCAN relaxation in a fixed cell, 2 runs (cell with vacuum): 38 s (20 atoms, 28 k-points, 6 steps) and 2.5 min (40 atoms, 14 k-points, 7 steps) on 4 vCPUs.", "r²SCAN relaxation in a fixed cell, 5 runs (cell with vacuum): from 42 s (40 atoms, 14 k-points, 5 steps) to 77 s (60 atoms, 30 k-points, 6 steps) on 16 vCPUs (AMD EPYC), summing to 4.9 min.", "r²SCAN single point, 6 runs: from 12 s (10 atoms, 264 k-points) to 2.1 min (10 atoms, 1,380 k-points) on 4 vCPUs, summing to 5.0 min.", "r²SCAN single point, 6 runs (cell with vacuum): from 14 s (40 atoms, 24 k-points) to 85 s (60 atoms, 60 k-points) on 16 vCPUs (AMD EPYC), summing to 4.1 min.", "r²SCAN single point with band energies, 3 runs (cell with vacuum): from 66 s (40 atoms, 40 k-points, bands at 26 k-points) to 89 s (60 atoms, 60 k-points, bands at 21 k-points) on 16 vCPUs (AMD EPYC), summing to 3.9 min.", "r²SCAN single point with band energies, 2 runs (10 atoms, bands at 1 k-point): 8 s (128 k-points) and 8 s (192 k-points) on 4 vCPUs (AMD EPYC).", "HSE06 single point with band energies (10 atoms, 128 k-points, bands at 1 k-point): 23 s on 16 vCPUs (AMD EPYC).", "HSE06 single point, 3 runs (cell with vacuum): from 3.5 min (20 atoms, 15 k-points) to 78 min (40 atoms, 12 k-points) on 16 vCPUs (AMD EPYC), summing to 1.7 h.", "Together these used 34 vCPU-hours.", "These runs were for 3 cuts of its faces together."]}}